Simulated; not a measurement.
{"formula": "TiVGaC", "space_group": "P-3m1", "property": "orbital make-up of the electronic states", "method": {"name": "r²SCAN, with Löwdin's projections of the states", "program": "our DFT code", "known_error": "In our tests on 61 crystals, our DFT code and VASP agreed within 0.05 eV on a centre and 1 point on a share nine times in ten, but another choice of orbitals often changes a share by 10 to 60% of itself, and typically moves a centre by 0.1 eV, or by 0.3 for an early metal's d and 0.7 for a metal's p."}, "notes": ["Our DFT code projects the states on free atoms' orbitals, made orthogonal by Löwdin's method, and our own script averages over energy, so counts and shares are approximate.", "A shell's centre is the mean energy of the middle 80% of its filled states, over all its element's atoms, and its marks are the means around their 10% and 90% points. Its count includes its share of the bonds, so a formally empty shell has one too.", "Energies are from the Fermi level, and states are counted down to −17 eV. A shell may have gaps between its marks, so its centre is a mean and needn't be a level. Weight in a distant band can pull a mark far out, and the centre too.", "Densities of states are of both spins, and are converged to about 5%, except beside narrow peaks and in dips. Those at the Fermi level are averaged over about 0.1 eV, so beside a steep edge they take in its tail.", "The rest of the states lies in shells that aren't named, such as most elements' outer s, or in no orbital, as between the atoms. Most metals' empty p shells aren't projected on, so their neighbours' counts and shares take in part of that weight."], "structure": {"cell": {"a": 2.993, "c": 13.063}, "sites": [["Ti", "2d", "1/3", "2/3", 0.0892], ["V", "2d", "1/3", "2/3", 0.4182], ["Ga", "2d", "1/3", "2/3", 0.7424], ["C", "1a", 0, 0, 0], ["C", "1b", 0, 0, 0.5]], "relaxed_in": "r²SCAN", "starting_structure": "a calculated one, made by putting other elements into a structure from the Materials Project or the Crystallography Open Database and relaxing it with the learned potential PET-OMat"}, "values": {"filled_shells": {"Ti 3d": {"electrons_per_atom": 2.8, "centre_eV": -2.41, "lower_mark_eV": -6.7, "upper_mark_eV": -0.5}, "V 3d": {"electrons_per_atom": 3.9, "centre_eV": -2.51, "lower_mark_eV": -6.3, "upper_mark_eV": -0.4}, "Ga 4s": {"electrons_per_atom": 1.2, "centre_eV": -6.2, "lower_mark_eV": -9.1, "upper_mark_eV": -2.7}, "Ga 4p": {"electrons_per_atom": 2.3, "centre_eV": -2.98, "lower_mark_eV": null, "upper_mark_eV": -1.1}, "C 2p": {"electrons_per_atom": 3.3, "centre_eV": -4.05, "lower_mark_eV": -5.6, "upper_mark_eV": -2.5}}, "states_at_the_fermi_level_per_eV_per_atom": 0.34, "mean_states_per_eV_per_atom_in_ranges_from_the_fermi_level": {"−1.5 to 0 eV": 0.51, "−0.3 to 0 eV": 0.41, "0 to 0.3 eV": 0.47, "0 to 1.5 eV": 0.65}, "shares_at_the_fermi_level_percent": {"V 3d": 55, "Ti 3d": 31, "Ga 4p": 9, "C 2p": 2, "Ga 4s": 1, "the rest": 3}, "states_at_the_fermi_level_per_eV_per_atom_of_its_element": {"Ti 3d": 0.42, "V 3d": 0.74, "Ga 4s": 0.008, "Ga 4p": 0.12, "C 2p": 0.025}}, "ground_state": {"method": "r²SCAN", "program": "our DFT code", "energy_above_hull_meV_per_atom": 9, "magnetic_order": "none"}, "notes_on_the_results": {"notes": ["Part of Ga 4p lies far down, among the s bands, which pull its lower mark down to −7.6 eV, so that isn't given as a value.", "Within 1.5 eV of the Fermi level the density of states, per eV and atom and averaged over about 0.1 eV, is highest (1.36) at the upper end of that range. Within 1.5 eV of the Fermi level it is lowest (0.33) at −0.05 eV."]}, "run_times": {"this_property": ["Our DFT code, r²SCAN single point with density of states (8 atoms, 588 k-points, 3,125-point k-mesh for the density of states): 12 s on 16 vCPUs (AMD EPYC)."]}}